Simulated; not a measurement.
{"formula": "LiYMg2S4", "space_group": "P2/m", "property": "refractive index and optical absorption", "method": {"name": "r²SCAN by independent particles, moved to HSE06's gap, without excitons, local fields, phonons or spin–orbit coupling", "program": "dft", "known_error": "In our tests on 54 crystals with direct gaps over 1.2 eV, it missed the refractive index measured below the gap by 3% on average, while Abbe numbers were about a quarter too high, and absorption near the edge was often only half the measured."}, "notes": ["The onsets share the error of HSE06's gap. In our tests on 150 semiconductors to which it gave 1 to 4 eV, HSE06 missed the measured gap by 0.3 eV on average, and was up to about 1 eV too narrow in ionic ones.", "The remaining notes are on the crystal's structure and ground state.", "The gap in r²SCAN is typically 20 to 30% too narrow, by our tests."], "values": {"refractive_index_at_long_wavelengths": 2.29, "electronic_permittivity": 5.22, "refractive_index_at_589_nm": 2.38, "refractive_index_at_589_nm_by_polarisation": {"at 34° from a": 2.35, "along b": 2.37, "at 16° from c": 2.41}, "birefringence_at_long_wavelengths": 0.051, "birefringence_at_589_nm": 0.06, "abbe_number": null, "onset_of_direct_absorption_at_1_per_μm_eV": 4.06, "onset_above_band_gap_eV": 1.34, "onset_of_direct_absorption_at_10_per_μm_eV": 4.33, "direct_absorption_at_589_nm_per_μm": 0, "efficiency_of_an_ideal_solar_cell_0.5_μm_thick_by_direct_absorption_percent": 2.3}, "structure": {"cell": {"a": 6.446, "b": 3.806, "c": 6.502, "beta": 108.39}, "sites": [["Li", "1a", 0, 0, 0], ["Y", "1e", 0.5, 0.5, 0], ["Mg", "1f", 0, 0.5, 0.5], ["Mg", "1g", 0.5, 0, 0.5], ["S", "2m", 0.2424, 0, 0.7431], ["S", "2n", 0.2543, 0.5, 0.2662]], "relaxed_in": "r²SCAN", "starting_structure": "a calculated one from the Alexandria database"}, "ground_state": {"method": "r²SCAN", "program": "dft", "energy_above_hull_meV_per_atom": 26, "magnetic_order": "none"}, "notes_on_the_results": {"notes": ["Every transition is moved up by 0.55 eV, which makes the least direct gap 2.72 eV, as in HSE06. That is also its band gap.", "The transition across r²SCAN's least direct gap, at Γ, is weak: its Kane energy 2|p|²/m is 0.10 eV, as a mean over polarisations. The first transition at that point whose mean Kane energy is 1 eV or more lies 1.63 eV higher.", "Direct absorption that is under 1 per μm, but can still matter in a thick piece, begins at the least direct gap of 2.72 eV.", "Some polarisation reaches 1 per μm at 3.31 eV, and at 4.16 eV all of them do, a spread of 0.85 eV. The first polarisation lies along b and the last at 32° from a, 90° apart. In between, the strongest absorption falls back to 0.90 per μm, at 3.99 eV.", "Up to 10 eV, the mean ε₂, smoothed by 0.1 eV, has peaks of 7.5 at 5.1 eV and 10 at 7.6 eV.", "The mean index rises by 0.0759 from 656 to 486 nm, for an Abbe number of 18.2, which doesn't count, since the crystal absorbs at or near those wavelengths.", "Sunlight (AM1.5G) offers 3.8 mA/cm² above the band gap of 2.72 eV, of which a film 500 nm thick on a mirror, with no reflection at its front, absorbs 1.1. With only the radiative loss of a perfect absorber with that gap, a film's efficiency would be 2.3%."]}, "run_times": {"this_property": ["HSE06 single point with band energies (8 atoms, 54 k-points, bands at 4 k-points): 15 s on 16 vCPUs (Intel Xeon).", "r²SCAN single point with independent-particle optics (8 atoms, 120 k-points, 60-point k-mesh for the optics, 65 bands, k·p interpolation between the k-points): 42 s on 4 vCPUs (Intel Xeon).", "r²SCAN single point with independent-particle optics (8 atoms, 120 k-points, 1 k-point for the optics, 19 empty bands): 13 s on 4 vCPUs (Intel Xeon).", "Together these used 7.7 vCPU-minutes."]}}